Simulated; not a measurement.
{"formula": "InSbSe2", "space_group": "R-3m", "property": "surface energy and work function", "of": {"face": "(0 0 0 1)", "termination": "half a plane of In, with Se at 1.88 Å beneath it as cut"}, "method": {"name": "r²SCAN+rVV10 on a slab", "program": "dft", "known_error": "In our r²SCAN tests, work functions were 0.2 eV too low on average and up to 0.7 (37 faces of 16 crystals), and five elements' mean surface energies within 21% of measurement; compounds' are untested."}, "notes": ["The surface stress is rough: in our test on one face of a metal, it went from 0.8 to 1.9 N/m with the mesh and the thickness.", "The cut leaves half of one plane on each side, and a face that ends in a whole plane can have very different values.", "The cut breaks 19.8 In–Se (3.06 Å) bonds per nm², for the two new faces together.", "The slab is bare and stoichiometric. A learned potential (PET-OMat) chose its cut and starting positions, from which r²SCAN+rVV10 relaxed it. A reconstruction may have been missed, and no other thickness was tried.", "The values leave out spin–orbit coupling."], "caution": "Some of these results are doubtful; see the notes after them.", "values": {"surface_energy_J_per_m2": 0.34, "work_function_eV": null, "tensile_surface_stress_averaged_over_directions_N_per_m": 0.5, "outer_atoms_move_out_from_slab_middle_A": {"In": -0.05}}, "structure": {"cell": {"a": 4.182, "c": 21.112}, "sites": [["In", "3a", 0, 0, 0], ["Sb", "3b", 0, 0, 0.5], ["Se", "6c", 0, 0, 0.2445]], "relaxed_in": "r²SCAN+rVV10", "starting_structure": "a calculated one from the Alexandria database", "slab": {"atoms": 16, "thickness_A": 14.1, "surface_cell": {"a": 4.18, "b": 7.24, "gamma": 90.0}}}, "ground_state": {"method": "r²SCAN+rVV10", "program": "dft", "energy_above_hull_meV_per_atom": 162, "magnetic_order": "none"}, "notes_on_the_results": {"notes": ["The crystal has next to no gap, but the slab has one of 0.24 eV, and its Fermi level is taken at the middle of that. So its levels are unreliable, and aren't given as values.", "The atoms of so soft a crystal can stay where the learned potential left them, with forces under the limit, so the outer atoms' moves are unsure."]}, "run_times": {"this_property": ["The learned potential PET-OMat, first guess at the structure, which DFT may not use (4 atoms): 12 s on 4 vCPUs (AMD EPYC).", "The learned potential PET-OMat, screening and relaxations of candidate slabs, 3 runs (at most 112 atoms): from 30 s (1 face) to 1.7 min (13 faces) on 16 vCPUs, summing to 2.8 min.", "r²SCAN+rVV10 relaxation in a fixed cell, 3 runs (cell with vacuum): from 40 s (20 atoms, 45 k-points, 7 steps) to 84 s (32 atoms, 25 k-points, 7 steps) on 16 vCPUs (AMD EPYC), summing to 3.2 min.", "r²SCAN+rVV10 relaxation in a fixed cell (16 atoms, 45 k-points, cell with vacuum, 6 steps): 2.3 min on 4 vCPUs (Intel Xeon Platinum 8259CL).", "r²SCAN+rVV10 single point, 4 runs: from 27 s (20 atoms, 91 k-points, cell with vacuum) to 82 s (32 atoms, 56 k-points, cell with vacuum) on 16 vCPUs (AMD EPYC), summing to 3.7 min.", "r²SCAN+rVV10 single point, 3 runs: from 66 s (16 atoms, 104 k-points, cell with vacuum) to 2.6 min (8 atoms, 1,040 k-points) on 4 vCPUs, summing to 4.9 min.", "r²SCAN+rVV10 single point with band energies, 2 runs (cell with vacuum): 38 s (16 atoms, 104 k-points, bands at 26 k-points) and 88 s (32 atoms, 56 k-points, bands at 20 k-points) on 16 vCPUs (AMD EPYC).", "Together these used 3.6 vCPU-hours.", "These runs were for 4 cuts of its faces together."]}}